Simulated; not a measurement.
{"formula": "PON", "space_group": "Cc", "property": "spin–orbit splittings at the band edges", "method": {"name": "r²SCAN with spin–orbit coupling", "program": "dft", "known_error": "In our tests on 11 semiconductors with no atom heavier than tellurium, r²SCAN's split-off energies were typically 5% under the measured ones (in Carrier and Wei, arXiv:cond-mat/0403409), while its gaps are usually too narrow, and its spin splittings have had only one test against measurement (Sakano et al., arXiv:1205.3005)."}, "notes": ["The bands, and so the gap, were made self-consistent with spin–orbit coupling, with no atom moved.", "Coordinates of k are in the reciprocal axes of the conventional cell.", "The remaining notes are on the crystal's structure and ground state.", "The gap in r²SCAN is typically 20 to 30% too narrow, by our tests."], "structure": {"cell": {"a": 6.555, "b": 6.573, "c": 4.619, "beta": 130.81}, "sites": [["P", "4a", 0, 0.1399, 0], ["O", "4a", 0.0717, 0.0609, 0.7476], ["N", "4a", 0.1921, 0.3201, 0.2515]], "relaxed_in": "r²SCAN", "starting_structure": "a calculated one from the Alexandria database"}, "values": {"r²SCAN_gap_without_the_coupling_eV": 5.77, "r²SCAN_gap_with_the_coupling_eV": 5.77, "valence_top_at": "zone-boundary point k = (0, 1, 0)", "conduction_bottom_at": "Γ", "valence_spin_splitting_meV": 0, "valence_spin_splitting_coefficient_α_eV_Å": "under 0.05", "conduction_spin_splitting_meV": 0, "conduction_spin_splitting_coefficient_α_eV_Å": "under 0.05"}, "ground_state": {"method": "r²SCAN", "program": "dft", "energy_above_hull_meV_per_atom": 0, "magnetic_order": "none"}, "notes_on_the_results": {"notes": ["Without the coupling, neither edge is a threefold level that lies clear of the other bands, so no split-off energy is given.", "Spins at the valence edge: the band's two branches lie within 1 meV of each other. Near the zone-boundary point k = (0, 1, 0) they have no splitting that is linear in k, or one with a coefficient under 0.05 eV Å. The fit gives about 0.006, which is too small to be resolved here.", "Spins at the conduction edge: the band's two branches lie within 1 meV of each other. Near Γ they have no splitting that is linear in k, or one with a coefficient under 0.05 eV Å. The fit gives about 0.033, which is too small to be resolved here."]}, "run_times": {"this_property": ["r²SCAN+SOC single point with band energies (6 atoms, 5×5×5 k-mesh, with a search for the band edges over many further k-points): 9 s on 16 vCPUs (AMD EPYC)."]}}